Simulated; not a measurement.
{"formula": "NaLiGe2Cl6", "space_group": "R3", "property": "relaxed structure and formation energy", "method": {"name": "r²SCAN+rVV10", "program": "dft"}, "notes": ["A learned potential took the relaxation's first steps, and DFT finished it. No distortion of lower symmetry was looked for, except any that an order of spins or orbitals brings, so the crystal may be unstable against one.", "The hull is built from a list of measured and predicted phases of these elements, in the same method. Most of those were relaxed by a learned potential and then loosely by DFT, which in a few left the potential's cell as it was.", "A label such as Ge1 counts that element's sites, in the structure's order.", "The formation energy is relative to bcc Na, bcc Li, diamond Ge and Cl₂ molecules.", "Our list of phases has no other structure of this formula, so none was compared.", "The gap of a halide in r²SCAN+rVV10 is typically 25 to 35% too narrow, by our tests."], "structure": {"cell": {"a": 6.87, "c": 19.2}, "sites": [["Na", "3a", 0, 0, 0], ["Li", "3a", 0, 0, 0.4973], ["Ge", "3a", 0, 0, 0.1739], ["Ge", "3a", 0, 0, 0.668], ["Cl", "9b", 0.02, 0.4127, 0.7695], ["Cl", "9b", 0.0335, 0.6209, 0.262]], "relaxed_in": "r²SCAN+rVV10", "before_relaxation": {"source": "a calculated one from the Alexandria database", "space_group": "R3", "cell": {"a": 7.017, "c": 20.055}, "sites": [["Na", "3a", 0, 0, 0], ["Li", "3a", 0, 0, 0.4971], ["Ge", "3a", 0, 0, 0.1719], ["Ge", "3a", 0, 0, 0.6653], ["Cl", "9b", 0.0207, 0.4174, 0.7709], ["Cl", "9b", 0.0371, 0.6264, 0.2633]]}}, "values": {"formation_energy_eV_per_atom": -1.402, "energy_above_hull_meV_per_atom": 30, "cohesive_energy_eV_per_atom": 3.28, "band_gap_eV": 3.97, "gap_is_direct": false, "least_direct_gap_eV": 4.01, "density_g_per_cm3": 2.46, "volume_Å3_per_atom": 26.16, "magnetic_order": "none", "dimensions_of_bonding": 3, "is_polar": true, "nearest_neighbours_Å": {"Ge–Cl": 2.38, "Li–Cl": 2.5, "Na–Cl": 2.67}, "neighbours": {"Na": "6 Cl (3 at 2.67 and 3 at 2.80 Å) [NaCl₆ octahedron, angles 76 to 96°]", "Li": "6 Cl (3 at 2.50 and 3 at 2.69 Å) [LiCl₆ octahedron, angles 76 to 100°]", "Ge1": "3 Cl at 2.40 Å [GeCl₃ trigonal pyramid]", "Ge2": "3 Cl at 2.38 Å [GeCl₃ trigonal pyramid]", "Cl1": "1 Ge at 2.40 Å, 1 Li at 2.50 Å and 1 Na at 2.80 Å", "Cl2": "1 Ge at 2.38 Å, 1 Na at 2.67 Å and 1 Li at 2.69 Å"}, "shortest_distances_of_other_pairs_Å": {"Li–Ge": 3.28, "Na–Ge": 3.34}, "lowest_mixture_of_other_formulas": [{"formula": "GeCl4", "space_group": "P2_1/c", "share_of_atoms": 0.5, "formation_energy_eV_per_atom": -1.155, "structure_is_from": "the Materials Project"}, {"formula": "LiCl", "space_group": "Fm-3m", "share_of_atoms": 0.2, "formation_energy_eV_per_atom": -2.126, "structure_is_from": "the Materials Project"}, {"formula": "NaCl", "space_group": "Fm-3m", "share_of_atoms": 0.2, "formation_energy_eV_per_atom": -2.147, "structure_is_from": "the Materials Project"}, {"formula": "Ge", "share_of_atoms": 0.1}], "energy_above_that_mixture_meV_per_atom": 30}, "notes_on_the_results": {"notes": ["Through its 6 Cl, Na shares a face with 1 Ge, and corners with 6 Li and 3 Ge. Through its 6 Cl, Li shares a face with 1 Ge, and corners with 6 Na and 3 Ge. Through its 3 Cl, Ge1 shares a face with 1 Na, and corners with 3 Li. Through its 3 Cl, Ge2 shares a face with 1 Li, and corners with 3 Na.", "No moments survive from a start with parallel spins.", "The band gap is indirect, from Γ to a point near k = (0, 0.3, 0.43). The least direct gap lies at Γ. Here k is in the reciprocal axes of the conventional cell."], "on_the_method": {"known_error": "On compounds with a large volume per atom in our tests, it missed measured formation enthalpies by 0.06 eV per atom and volumes by 1.7% on average. Its competing phases and elements may have used any of our builds. Put on one zero, their energies agreed within 0.13 meV per atom in nine of ten, but about one magnetic run in fifty ended in another state."}}, "run_times": {"relaxation_and_ground_state": ["The learned potential PET-MAD, first guess at the structure, which DFT may not use (10 atoms): 17 s on 4 vCPUs (Intel Xeon).", "r²SCAN+rVV10 single point, 2 runs (10 atoms): 10 s (196 k-points) and 11 s (50 k-points, spin-polarised) on 4 vCPUs (AMD EPYC).", "r²SCAN+rVV10 relaxation (10 atoms, 50 k-points, 6 steps): 11 s on 16 vCPUs (Intel Xeon).", "r²SCAN+rVV10 single point with band energies, 3 runs (10 atoms, 50 k-points): from 6 s (bands at 18 k-points) to 15 s (bands at 15 k-points) on 4 vCPUs, summing to 31 s.", "Together these used 7.5 vCPU-minutes."]}}